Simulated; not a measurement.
{"formula": "RbAgPu2S4", "space_group": "Cmcm", "property": "Bader charges", "method": {"name": "r²SCAN+rVV10, with Bader's analysis of the density", "program": "our DFT code", "known_error": "In our tests on over 100 crystals, our DFT code's and VASP's mean charges of an element differed by 0.01 e in the median, and by about 0.3 e at most, in perchlorates, where our DFT code's match a calculation with all the electrons."}, "notes": ["Sites are numbered by element in the order of the structure's list, and are given only where an element's atoms differ by 0.05 e or more.", "A Bader charge is not an oxidation state: in a salt it's usually smaller, and in an alloy it also counts how the atoms share the space.", "Our own script averages the atoms' charges, and gives any maximum of the density on a bond between two like atoms of a non-metal or metalloid to those atoms.", "The values leave out spin–orbit coupling.", "The remaining notes are on the crystal's structure and ground state.", "A partly filled 5f shell has several states in r²SCAN, and a calculation can end in one that is up to 0.1 eV per atom above the lowest, with another gap and another ranking of the magnetic orders.", "r²SCAN puts the filled 5f levels of plutonium too high and the empty ones too low, so the real gap may be much wider than r²SCAN's.", "The ground state's two gaps alone don't show whether spin–orbit coupling has inverted the bands.", "r²SCAN+rVV10 can choose the wrong magnetic order, or give one to a crystal that really has none."], "caution": "The crystal's structure or ground state is in some doubt; see the notes after the results.", "structure": {"cell": {"a": 4.122, "b": 13.923, "c": 14.135}, "sites": [["Rb", "4c", 0, 0.1163, 0.25], ["Ag", "4c", 0, 0.8389, 0.25], ["Pu", "8f", 0, 0.37, 0.062], ["S", "4a", 0, 0, 0], ["S", "4c", 0, 0.4408, 0.25], ["S", "8f", 0, 0.2594, 0.6023]], "relaxed_in": "r²SCAN+rVV10", "starting_structure": "a calculated one from the Alexandria database"}, "values": {"mean_charges_e": {"Rb": 0.81, "Ag": 0.28, "Pu": 1.81, "S": -1.18}, "charges_of_unlike_sites_e": {"S1": -1.3, "S2": -1.07, "S3": -1.16}, "mean_basin_volumes_Å3": {"Rb": 26.0, "Ag": 19.3, "Pu": 20.8, "S": 29.0}}, "ground_state": {"method": "r²SCAN+rVV10", "program": "our DFT code", "energy_above_hull_meV_per_atom": 14, "magnetic_order": "ferromagnetic", "kind_of_order_is_decided_in_this_method": false}, "notes_on_the_results": {"notes": ["The remaining notes are on the crystal's structure and ground state.", "The ground state's moments on plutonium are the spins alone, without the orbital moments that spin–orbit coupling brings. The real moments on plutonium, and their order, may be quite different, or they may vanish.", "The magnetic order is undecided, since the lowest states are too close to rank with confidence.", "The gap depends on the order: in r²SCAN+rVV10 and on the same k-points, another state, with opposed spins and no net moment, has a gap that is 0.42 eV wider."]}, "run_times": {"this_property": ["Our DFT code, r²SCAN+rVV10 single point with Bader charges (16 atoms, 96 k-points, spin-polarised): 97 s on 16 vCPUs (Intel Xeon)."]}}